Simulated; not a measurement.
{"formula": "AgIn3P2Se2", "space_group": "P-4m2", "property": "point defect", "of": {"defect": "P on Se's site"}, "method": {"name": "HSE06 supercell at one k-point, with the atoms held where r²SCAN+rVV10 left them after a search in PBEsol, and corrected for its size", "program": "VASP 6.6.1, with our DFT code for the band gap and the permittivities, and pydefect 0.10.1 for the correction"}, "notes": ["Charges from +1 to −1 were calculated, in a supercell of 64 atoms whose images lie 11.8 Å apart. There, at one mean-value k-point, away from Γ, VASP relaxed eleven defect structures with PBEsol, and then, with r²SCAN+rVV10, the best at each charge that the defect held. A relaxation stops, often at its first step in the second functional, once it is predicted to gain under 4 meV more in the first or 8 meV in the second, and that gain is counted. One that runs out of steps may have up to 50 meV left. The size correction (after Kumagai and Oba) uses a static permittivity of 10.3 to 11.2 by axis, from our DFT code's perturbation theory with r²SCAN. That functional gives this crystal a direct gap of only 0.47 eV, so the permittivity is a rough one, from a coarse k-mesh that avoids the points of high symmetry.", "Only the nearest neighbours are listed, so longer bonds may be left out.", "The remaining notes are on the crystal's structure and ground state.", "r²SCAN+rVV10 puts Cu's and Ag's filled d levels too high, so such a compound's gap is typically 0.6 to 1.1 eV too narrow, and can close."], "values": {"host_band_gap_eV": 0.94, "stable_charges": [0, -1], "transition_levels": [{"charges": "0/-1", "above_valence_band_eV": 0.75, "below_conduction_band_eV": 0.19}]}, "structure": {"cell": {"a": 4.175, "c": 12.172}, "sites": [["Ag", "1a", 0, 0, 0], ["In", "1d", 0, 0, 0.5], ["In", "2f", 0.5, 0.5, 0.2597], ["P", "2g", 0, 0.5, 0.3795], ["Se", "2g", 0, 0.5, 0.8686]], "relaxed_in": "r²SCAN+rVV10", "starting_structure": "a calculated one, made by putting other elements into a structure from the Materials Project or the Crystallography Open Database and relaxing it with the learned potential PET-OMat"}, "ground_state": {"method": "r²SCAN+rVV10", "program": "our DFT code", "energy_above_hull_meV_per_atom": 12, "magnetic_order": "none"}, "notes_on_the_results": {"notes": ["VASP then ran HSE06 on three of the defect's structures and on the perfect cell, with the atoms held. Those are the states that were stable in r²SCAN or might become so, and the hybrid hasn't tested any other charge. The valence-band top is the perfect cell's highest level, moved by r²SCAN's step from its k-point to the true top, and the gap of 0.9 eV is HSE06's by our DFT code.", "As the Fermi level rises through the gap, the defect's charge goes from 0 to −1. (0/−1) lies 0.75 eV above the valence-band top and 0.19 eV below the conduction-band bottom. No positive state was found to be stable in the gap (though the crossing (+1/0) lies only 0.11 eV inside the valence band).", "Counting from the valence-band top, the study from r²SCAN+rVV10's energies, in the same gap, has (+1/0) at 0.03 eV; (0/−1) at 0.46 eV.", "At a charge of −1, it has 2 Ag at 2.41 Å and 2 In at 2.48 Å, where Se had 2 In at 2.61 Å and 2 Ag at 2.63 Å. At a charge of 0, with one unpaired electron and 45% of the atoms' spin on one P and one Ag, it has 2 Ag at 2.42 Å and 2 In at 2.51 Å, where Se had 2 In at 2.61 Å and 2 Ag at 2.63 Å."], "on_the_method": {"known_error": "This sort of defect wasn't checked systematically, but donors' levels deeper than 0.1 eV were 0.3 eV from measured ones on average, and anion vacancies' 0.5 eV."}}, "run_times": {"this_property": ["Our DFT code, r²SCAN single point, 2 runs (8 atoms): 8 s (50 k-points) and 14 s (243 k-points) on 4 vCPUs (AMD EPYC).", "Our DFT code, r²SCAN single point with band energies, 2 runs (8 atoms, 128 k-points): 12 s (bands at 3 k-points) and 20 s (bands at 78 k-points) on 4 vCPUs (AMD EPYC).", "Our DFT code, HSE06 single point, 2 runs (8 atoms, 147 k-points): 49 to 68 s each on 16 vCPUs (AMD EPYC).", "Our DFT code, r²SCAN single point with band energies (8 atoms, 147 k-points, bands at 4 k-points): 12 s on 4 vCPUs (AMD EPYC).", "Our DFT code, r²SCAN DFPT permittivity and Born charges with their ground state (8 atoms, 36 k-points): 3.8 min on 4 vCPUs (AMD EPYC).", "Our DFT code, r²SCAN DFPT Γ-point phonons with their ground state (8 atoms, 36 k-points): 12 min on 4 vCPUs (AMD EPYC).", "pydefect, finite-size charge corrections, 12 runs: 2 to 3 s each on 4 vCPUs (AMD EPYC), summing to 29 s.", "Its runs, timed or not, include those on the perfect crystal, and the semilocal search for the defect's structures."]}}